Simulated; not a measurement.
{"formula": "NbFe4Ru", "space_group": "F-43m", "property": "magnetocrystalline anisotropy and orbital moments", "method": {"name": "r²SCAN with spin–orbit coupling, by second variation with a local stand-in for r²SCAN's exchange–correlation kernel in the spins' response", "program": "dft", "known_error": "We haven't tested its orbital moments against measurements."}, "notes": ["Orbital moments are means over a site's atoms, within atomic spheres, in second variation, and positive where parallel to the atom's spin.", "The finest k-mesh has 512 points, with 56 empty bands and a smearing of 0.1 eV.", "The remaining notes are on the crystal's structure and ground state.", "r²SCAN puts the magnetic metals Cr, Fe and Co too low in energy beside many of their compounds, so one that has been made can seem unstable, most of all where that element is among its competing phases.", "r²SCAN can give a metal moments that are too large, or that the real one lacks, and can choose the wrong order."], "caution": "The crystal's structure or ground state is in some doubt; see the notes after the results.", "structure": {"cell": {"a": 6.812}, "sites": [["Nb", "4a", 0, 0, 0], ["Fe", "16e", 0.6248, 0.6248, 0.6248], ["Ru", "4c", 0.25, 0.25, 0.25]], "relaxed_in": "r²SCAN", "starting_structure": "a calculated one from the Alexandria database"}, "values": {"anisotropy_constant_MJ_per_m3": null, "spin_magnetisation_T": 1.64, "orbital_moments_μB": {"spins along a": {"Nb": -0.019, "Fe": 0.048, "Ru": 0.059}}}, "ground_state": {"method": "r²SCAN", "program": "dft", "energy_above_hull_meV_per_atom": 70, "magnetic_order": "ferrimagnetic"}, "notes_on_the_results": {"notes": ["Spin–orbit coupling is added to the collinear state by second variation. In r²SCAN the spin moments within atomic spheres are Nb −0.56, Fe 2.73, Ru 1.42 μB.", "The crystal and its order are cubic, so to second order in the coupling no direction is favoured. The fourth-order constant that is left isn't calculated. In a metal it is usually some hundredths of a MJ/m³, but can be much more where an atom has a large orbital moment.", "The remaining notes are on the crystal's structure and ground state.", "The ground state leaves out spin–orbit coupling, which is strong on Ru, and can change or remove the moments, and with them the order and any gap."]}, "run_times": {"this_property": ["r²SCAN single point with force-theorem magnetic anisotropy (6 atoms, 8×8×8 k-mesh, spin-polarised): 85 s on 4 vCPUs (AMD EPYC)."]}}